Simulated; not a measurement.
{"formula": "SnSb2Te4", "space_group": "R-3m", "property": "pair of antisites", "of": {"defect": "Sb and Sn on each other's sites", "charge": 0}, "method": {"name": "r²SCAN+rVV10 supercell, relaxed in a fixed cell", "program": "dft", "known_error": "It wasn't checked against measurement; in our tests larger cells changed it by up to 0.52 eV, and may change it by more where the two atoms aren't neighbours or leave their sites."}, "notes": ["Two nearby atoms of unlike elements, from among Sb, Sn and Te, were exchanged in a supercell of 63 atoms that repeats every 13.0 Å, and all atoms were relaxed in the fixed cell.", "Only the neutral defect was calculated, though in a crystal with a gap a charged one may cost less.", "An element's sites are numbered in the order in which the structure lists them.", "The values leave out spin–orbit coupling.", "The remaining notes are on the crystal's structure and ground state.", "Without spin–orbit coupling, a narrow gap in r²SCAN+rVV10 of a compound of Sb, Te, Hg or Tl can be too wide as well as too narrow.", "With spin–orbit coupling a gap in r²SCAN+rVV10 is usually too narrow, so it needn't be nearer the real one than the gap without."], "values": {"energy_to_exchange_two_nearby_atoms_eV": 0.19}, "structure": {"cell": {"a": 4.337, "c": 41.917}, "sites": [["Sn", "3a", 0, 0, 0], ["Sb", "6c", 0, 0, 0.4254], ["Te", "6c", 0, 0, 0.1317], ["Te", "6c", 0, 0, 0.2884]], "relaxed_in": "r²SCAN+rVV10", "starting_structure": "a calculated one from the Materials Project"}, "ground_state": {"method": "r²SCAN+rVV10", "program": "dft", "energy_above_hull_meV_per_atom": 1, "magnetic_order": "none"}, "notes_on_the_results": {"notes": ["The cheapest pair is Sb–Sn (4.60 Å), whose exchange takes 0.19 eV.", "The mean distance to the atoms that were nearest to each site goes from 3.10 to 3.15 Å with Sn on Sb's site (6 Te, which end at 3.06 to 3.24 Å) and from 3.13 to 3.09 Å with Sb on Sn's site (6 Te).", "The crystal's gap in r²SCAN+rVV10 is 0.34 eV, and the swap leaves no level deep in it, and no free electrons or holes.", "A learned potential (PET-OMat) gave DFT its first guesses, and found no other low minimum by pushing the atoms around this pair, leaving aside any in which it goes back. Also relaxed: Sb–Te1 (3.00 Å), 0.76 eV higher. Further pairs were relaxed only with that potential, which puts Sb–Te2 (3.19 Å), Sn–Te1 (5.52 Å) and Sn–Te2 (3.13 Å) higher, though it can misrank them."]}, "run_times": {"this_property": ["The learned potential PET-OMat, relaxations of a supercell with an antisite pair (63 atoms, 5 defect positions): 38 s on 16 vCPUs (AMD EPYC).", "r²SCAN+rVV10 relaxation in a fixed cell, 3 runs (63 atoms, 6 k-points): from 62 s (5 steps) to 90 s (7 steps) on 16 vCPUs (Intel Xeon), summing to 3.7 min.", "r²SCAN+rVV10 single point, 5 runs (63 atoms): from 61 s (6 k-points, spin-polarised) to 2.4 min (3×3×3 k-mesh) on 16 vCPUs (Intel Xeon), summing to 8.6 min.", "r²SCAN+rVV10 single point, 2 runs (7 atoms): 6 s (54 k-points) and 16 s (243 k-points) on 4 vCPUs.", "Together these used 3.5 vCPU-hours.", "Its runs, timed or not, include those on the perfect crystal."]}}